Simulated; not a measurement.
{"formula": "AlSb", "space_group": "F-43m", "property": "relaxed structure and ground state", "method": {"name": "OFR2", "program": "VASP 6.6.1", "in_general": "The crystal is relaxed with density functional theory in VASP, a plane-wave PAW code, using OFR2, a meta-GGA functional that takes the density's Laplacian in place of the orbitals' kinetic energy, with spin. DFT starts from a learned potential's guess (PET-MAD or PET-OMat) where that lies near the starting structure, and from the starting structure too where the guess goes far. A few collinear magnetic orders are tried wherever a moment survives, and the relaxation keeps the starting symmetry unless such an order lowers it. All this is at 0 K, for perfectly ordered crystals, without zero-point energy, spin–orbit coupling, a Hubbard U or long-range dispersion forces. VASP gives the energies, forces and stresses, and our own optimiser moves the atoms and the cell, with the stress corrected for the finite cutoff. In our tests 14 of 17 magnets with up to four atoms gave a result, for 4 to 38 core-hours each, and most larger ones hadn't after three hours on 16 CPUs. Its stress missed its energy's slope by enough to move the volumes of elemental H, Mn and Fe by 4 to 5%, and its forces on Zr were noisy by up to 0.08 eV/Å. Two elements that it doesn't take here converged in it to energies that seem too low by over 0.1 eV per atom, and a compound could do the same.", "caveats": ["In our tests this functional took one or more elements, which it isn't run on, to energies that seem too low by over 0.1 eV per atom. A compound could do the same."]}, "structure": {"cell": {"a": 6.144}, "sites": [["Al", "4a", 0, 0, 0], ["Sb", "4c", 0.25, 0.25, 0.25]], "relaxed_in": "OFR2", "starting_structure": "a measured one from the Crystallography Open Database", "before_relaxation": {"space_group": "F-43m", "cell": {"a": 6.126}, "sites": [["Al", "4a", 0, 0, 0], ["Sb", "4c", 0.25, 0.25, 0.25]]}}, "values": {"volume_Å3_per_atom": 28.98, "density_g_per_cm3": 4.26, "formation_energy_eV_per_atom": -0.224, "band_gap_eV": 1.34, "least_direct_gap_eV": 1.81, "magnetic_order": "none"}, "measured": ["Measured at an unlisted temperature: a = 6.135 Å (Wyckoff, Crystal Structures, volume 1, 1963; COD 9008832). The relaxed volume is 0.4% larger.", "The calculation began from the structure of COD 1010152 (Owen and Preston, Proceedings of the Physical Society of London, 1923, doi:10.1088/1478-7814/36/1/339)."], "notes_on_the_results": {"notes": ["Relaxed AlSb: space group F-43m, 2 atoms in the primitive cell, 28.98 Å³ per atom, 4.26 g/cm³", "Neighbours: Al has 4 Sb at 2.66 Å [tetrahedron]. Sb has 4 Al at 2.66 Å [tetrahedron].", "Formation energy: −0.224 eV per atom, from fcc Al (space group Fm-3m) and rhombohedral Sb (space group R-3m).", "Magnetism: no moments survive from a start with parallel spins.", "Band gap (OFR2): 1.34 eV, indirect, from Γ to a point near k = (0.86, 0, 0). The least direct gap is 1.81 eV, at Γ. Here k is in the reciprocal axes of the conventional cell."]}, "run_times": {"this_calculation": ["VASP, OFR2 single point, 2 runs (2 atoms): 42 s (5×5×5 k-mesh, spin-polarised, light settings) and 51 s (7×7×7 k-mesh) on 4 vCPUs (Intel Xeon).", "The learned potential PET-OMat, finite-difference Hessian to precondition DFT's relaxation (2 atoms): 9 s on 4 vCPUs (AMD EPYC).", "VASP, OFR2 relaxation (2 atoms, 5×5×5 k-mesh, 2 steps): 2.1 min on 4 vCPUs (Intel Xeon).", "VASP, OFR2 single point with band energies (2 atoms, 6×6×6 k-mesh, bands at 70 k-points): 61 s on 4 vCPUs (Intel Xeon).", "Together these used 19 vCPU-minutes."]}}